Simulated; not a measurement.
{"conductor": "CuAl2 (θ phase)", "grain_boundary": "asymmetric 31° boundary (-5 -3 4)/(-3 2 1)", "guest": "Cu in place of Al", "series": ["Cu in place of Al at the asymmetric 31° boundary (-5 -3 4)/(-3 2 1) of CuAl2 (θ phase)", "1.81 guests per nm² at the asymmetric 31° boundary (-5 -3 4)/(-3 2 1) of CuAl2 (θ phase)"], "method_of_the_energies": "Plane-wave PAW DFT in our DFT code, at 0 K, without vibrations or spin–orbit coupling. The periodic cell has 234 atoms, and two boundaries about 15 Å apart, which an inversion makes alike. r²SCAN relaxed its atoms (to 0.015 eV/Å, on a coarser mesh, and without the program's test for saddles) and its third vector. The energies are single points on a mesh of 18 k-points in the whole zone, in a single layer along the normal, with a Gaussian smearing of 0.15 eV extrapolated to none, and with the search for lower electronic states on. Those in PBEsol and RPBE are on r²SCAN's structures, scaled evenly to each method's own bulk volume. The plane waves fade out smoothly around 450 eV in r²SCAN, 450 eV in PBEsol and 450 eV in RPBE. The segregation energy is the mean cost of moving a guest to the boundary from the perfect crystal, so a negative one favours the boundary. In the perfect crystal the guest is the same antisite, which needn't be the way in which the crystal takes up that excess. That cell is fixed, and has 144 sites and 66 k-points. Any of the host's formula units that are gained or lost count at the bulk's energy. The clean boundary has the same cutoffs and k-points.", "method_of_the_resistance": "Landauer transmission at zero bias between two semi-infinite perfect crystals, from plane-wave PAW DFT in our DFT code, in r²SCAN, PBEsol and LAK (the meta-GGA of Lebeda, Aschebrock and Kümmel), all on one structure. The junction's potential comes from a slab of 345 atoms, with about 15 Å or more of each crystal, k-points that span 38 Å or more, a Gaussian smearing of 0.1 eV and no search for lower electronic states. Each crystal's potential comes from a bulk run of its own. The plane waves fade out smoothly around 450 eV in r²SCAN, 360 eV in PBEsol and 570 eV in LAK. The conductance per area, G, is averaged over the electrons' energies at 300 K, with the atoms at rest, and is summed over 42 inequivalent k-points in r²SCAN, on a fixed mesh of 10×8. With G₁ and G₂ the perfect crystals' ballistic conductances, the specific resistance is 1/G − (1/G₁ + 1/G₂)/2, a formula that takes the arriving electrons' directions to be randomised. 1 fΩ m² is 10⁻¹⁵ Ω m². The junction is one boundary of the periodic cell, cut midway to the next on each side, and not relaxed again. The program's second, refined self-consistent run was left out.", "structure_found_by": "The clean boundary is the lowest that r²SCAN relaxed after a search on learned potentials. Each of its repeats was given 2 guests. 4 independent searches, and one more from their best, made 15,239 trials on the learned NEP89 and PET-MAD-XS, many with annealing, that varied the guests' places and the host's atoms. The learned PET-MAD ranked the best, and another learned potential annealed the lowest again. r²SCAN relaxed 15 candidates, and this is the lowest that ended soundly, as the relaxation's mesh ranked them. No larger repeat was tried, and the search kept the boundary to a layer about 10 Å thick. The host could rebuild, so the added resistance includes any change of the host's own form, and the segregation energy any gain that the clean boundary's search had missed. A guest here is one more Cu atom and one Al atom fewer, on no fixed site.", "tests": "For three lone O and C atoms at such boundaries in Ru and Cu, finer meshes at the boundary changed the segregation energy by at most 0.025 eV (2.5%). A finer sum over k-points, with 15 Å of each crystal in place of 11, changed the added resistance by at most 3% of itself. Thicker grains weren't tested with a guest. Without one, grains about 1.7 times as thick changed the resistance by 7% in MoSi2, by 4% in Cu and by under 2% in seven other conductors. On 15 ordered grain boundaries in 11 conductors, 25 Å of each crystal in the slab changed the resistance by at most 0.5%. As a second code, SIESTA with TBtrans repeated 21 of our smaller general boundaries and faults in PBEsol, on the same structures and by the same formula. Of those, 9 had guests, and all were drawn at random. Our DFT code's whole resistance differed from SIESTA's by a median 0.9%, and by at most 19%.", "lab_check": "We found no usable measurement of what a known amount of an impurity adds to a boundary's resistance. On elemental metals' clean boundaries this method missed its lab check, as in earlier studies, since real polycrystals resisted up to several times as much. These energies haven't been compared with measurements.", "geometry": {"chosen": "At random, from the boundaries with unlike planes on the two sides that fit a small periodic cell, are turned by over 15° and lie over 10° from a symmetric one. It stands for a general boundary, but isn't a draw from a real film's.", "lower grain": {"plane": "(-5 -3 4)", "along_x": "[1 -3 -1]"}, "upper grain": {"plane": "(-3 2 1)", "along_x": "[-1 -1 -1]"}, "disorientation_deg": 31, "that_smallest_equivalent_rotation's_axis_from_the_boundary's_normal_deg": 90, "largest_strain_of_either_grain_in_the_plane_percent": 0.4, "r²SCAN_lattice_constants_A": [6.001, 6.001, 4.8]}, "doubts": ["The added resistance includes any change of the host's own form, which wasn't told apart from the guests' effect."], "guests_per_nm2": 1.81, "Cu_atoms_beyond_the_formula's_per_nm2": 2.7, "segregation_energy_eV": {"r²SCAN": -0.69, "PBEsol": -0.63, "RPBE": -0.6}, "resistance": {"r²SCAN": {"specific_resistance_fOhm_m2": 1.05, "conductance_per_fOhm_m2": 0.4757, "perfect_crystal's_ballistic_conductance_per_fOhm_m2": {"lower grain": 0.962, "upper grain": 0.933}, "percent_of_channels_reflected": {"lower grain": 50.5, "upper grain": 49.0}, "percent_that_must_reflect_for_want_of_a_channel_at_the_same_wavevector_of_this_cell": {"lower grain": 7.0, "upper grain": 4.0}, "change_in_the_resistance_on_every_other_k_point_percent": 0.5}, "PBEsol": {"specific_resistance_fOhm_m2": 0.985, "conductance_per_fOhm_m2": 0.4985, "perfect_crystal's_ballistic_conductance_per_fOhm_m2": {"lower grain": 0.995, "upper grain": 0.964}, "percent_of_channels_reflected": {"lower grain": 49.9, "upper grain": 48.3}, "percent_that_must_reflect_for_want_of_a_channel_at_the_same_wavevector_of_this_cell": {"lower grain": 6.0, "upper grain": 3.0}, "change_in_the_resistance_on_every_other_k_point_percent": 1.6}, "LAK": {"specific_resistance_fOhm_m2": 1.08, "conductance_per_fOhm_m2": 0.4638, "perfect_crystal's_ballistic_conductance_per_fOhm_m2": {"lower grain": 0.944, "upper grain": 0.915}, "percent_of_channels_reflected": {"lower grain": 50.8, "upper grain": 49.3}, "percent_that_must_reflect_for_want_of_a_channel_at_the_same_wavevector_of_this_cell": {"lower grain": 7.0, "upper grain": 4.0}, "change_in_the_resistance_on_every_other_k_point_percent": 0.4}}, "its_range_across_methods_as_percent_of_their_mean": 9.2, "resistivity_that_one_such_boundary_across_a_line_every_10_nm_would_add_uOhm_cm": {"r²SCAN": 10.5, "PBEsol": 9.85, "LAK": 10.8}, "the_clean_boundary": {"r²SCAN_energy_J_m2": 0.49, "specific_resistance_fOhm_m2": {"r²SCAN": 0.999, "PBEsol": 0.932, "LAK": 1.03}}, "added_resistance": {"fOhm_m2": {"r²SCAN": 0.047, "PBEsol": 0.053, "LAK": 0.046}, "as_percent_of_the_clean": {"r²SCAN": 4.7, "PBEsol": 5.7, "LAK": 4.4}, "agreement": "Every method has the resistance rise.", "fOhm_m2_on_every_other_k_point": {"r²SCAN": 0.047, "PBEsol": 0.052, "LAK": 0.046}}, "the_boundary": {"about": "In r²SCAN, against the perfect crystal with as many atoms, so that the excess volume and the changes in pairs include the change of composition. An atom is disturbed if its dozen or so nearest neighbours lie, as a root mean square, over 0.24 Å from their places on either side, where one of the wrong element counts as missing. A guest's neighbours reach to 1.25 times its shortest bond to another element, allowing for the atoms' sizes.", "the_guest_in_the_bulk": {"sort": "in an atom's place", "neighbours_A": [["Cu", 2.57], ["Cu", 2.58], ["Cu", 2.58], ["Cu", 2.58], ["Al", 2.62], ["Al", 2.73], ["Al", 2.73], ["Al", 3.05], ["Al", 3.05], ["Al", 3.05], ["Al", 3.05], ["Al", 3.14], ["Al", 3.15], ["Al", 3.2], ["Al", 3.21]], "Voronoi_volume_A3": 15.1}, "with_the_guests": {"repeat's_area_A2": 110.3, "excess_volume_A3_per_A2": -0.06, "disturbed_atoms_per_nm2": 46.2, "thickness_of_their_layer_A": 8.1, "change_in_pairs_within_2.96_A_per_nm2": {"Al–Al": 8.2, "Al–Cu": 2.7, "Cu–Cu": 6.3}, "shortest_distances_A": {"Al–Al": {"here": 2.61, "in_the_bulk": 2.7}, "Al–Cu": {"here": 2.34, "in_the_bulk": 2.56}, "Cu–Cu": {"here": 2.37, "in_the_bulk": 2.4}}, "roomiest_hole's_distance_to_its_atoms_A": {"here": 2.15, "in_the_bulk": 1.85}}, "clean": {"repeat's_area_A2": 110.3, "excess_volume_A3_per_A2": 0.05, "disturbed_atoms_per_nm2": 42.6, "thickness_of_their_layer_A": 7.5, "change_in_pairs_within_2.96_A_per_nm2": {"Al–Al": 19.9, "Al–Cu": -2.7, "Cu–Cu": -0.9}, "shortest_distances_A": {"Al–Al": {"here": 2.62, "in_the_bulk": 2.7}, "Al–Cu": {"here": 2.34, "in_the_bulk": 2.56}, "Cu–Cu": {"here": 2.35, "in_the_bulk": 2.4}}, "roomiest_hole's_distance_to_its_atoms_A": {"here": 2.13, "in_the_bulk": 1.85}}}, "structure": {"repeat_in_the_plane_A": [[9.7691, 0.0, 0.0], [3.799, 11.289, 0.0]], "lower_crystal": {"fills_the_heights_below_A": 0.0, "vectors_A": [[-9.7691, 0.0, 0.0], [-3.799, -11.289, 0.0], [3.1029, 3.6834, 0.7826]], "atoms_A": [["Cu", 10.455, 4.427, 2.738], ["Cu", 9.874, 6.146, 4.306], ["Al", 7.407, 4.382, -0.218], ["Al", 11.671, 6.669, 2.565], ["Al", 10.498, 5.018, 0.249], ["Al", 8.58, 6.032, 2.099]]}, "atoms_between_A": [["Al", 6.167, 6.898, 0.2], ["Al", 10.502, 5.03, 0.264], ["Cu", 4.937, 4.64, 0.365], ["Cu", 11.711, 10.303, 0.383], ["Al", 6.161, 9.976, 0.547], ["Al", 10.496, 8.09, 0.574], ["Al", 3.815, 8.707, 1.015], ["Al", 9.252, 10.598, 1.015], ["Cu", 1.262, 2.711, 1.174], ["Cu", 8.023, 8.388, 1.186], ["Al", 5.474, 2.308, 1.287], ["Al", 9.817, 0.461, 1.334], ["Al", 8.58, 2.961, 1.759], ["Al", 3.116, 1.095, 1.835], ["Cu", 4.356, 6.39, 1.912], ["Cu", 7.367, 0.716, 1.964], ["Al", 8.562, 6.07, 2.082], ["Al", 3.12, 4.165, 2.096], ["Al", 6.258, 4.756, 2.528], ["Al", 11.637, 6.687, 2.541], ["Cu", 10.437, 4.445, 2.74], ["Cu", 7.445, 10.079, 2.803], ["Al", 6.202, 7.852, 2.884], ["Al", 11.683, 9.714, 2.915], ["Al", 4.987, 10.369, 3.367], ["Al", 9.312, 8.515, 3.41], ["Cu", 6.778, 2.444, 3.477], ["Cu", 3.767, 8.124, 3.481], ["Al", 1.192, 2.14, 3.669], ["Al", 5.585, 0.205, 3.741], ["Al", 4.301, 2.705, 3.984], ["Al", 8.702, 0.803, 4.172], ["Cu", 9.764, 6.201, 4.257], ["Al", 4.284, 5.71, 4.301], ["Cu", 3.061, 0.543, 4.341], ["Al", 8.647, 3.828, 4.42], ["Al", 7.256, 6.435, 4.891], ["Cu", 6.208, 4.207, 5.019], ["Al", 1.765, 4.607, 5.05], ["Al", 11.663, 7.665, 5.138], ["Cu", 13.069, 9.857, 5.156], ["Al", 7.324, 9.556, 5.314], ["Al", 4.934, 7.924, 5.691], ["Al", 10.617, 10.156, 5.81], ["Cu", 9.163, 7.946, 5.894], ["Al", 6.83, 1.855, 5.904], ["Cu", 2.376, 2.322, 5.92], ["Al", 1.347, 0.122, 6.141], ["Al", 4.153, 3.925, 6.319], ["Al", 4.389, 0.724, 6.439], ["Al", 9.199, 5.522, 6.584], ["Al", 9.764, 2.601, 6.625], ["Cu", 3.127, 6.12, 6.676], ["Cu", 8.707, 0.293, 6.847], ["Cu", 2.953, 8.569, 7.309], ["Al", 7.246, 7.833, 7.447], ["Al", 6.603, 4.78, 7.481], ["Cu", 8.844, 9.847, 7.519], ["Cu", 5.18, 9.442, 7.572], ["Al", 10.67, 7.447, 7.782], ["Cu", 5.471, 2.508, 7.844], ["Al", 1.632, 4.492, 7.938], ["Cu", 5.077, 6.904, 8.071], ["Al", 2.93, 2.155, 8.407], ["Al", 7.792, 1.971, 8.525], ["Cu", 8.916, 4.182, 8.53], ["Al", 11.251, 10.253, 8.586], ["Cu", 4.172, 4.488, 8.624], ["Al", 6.806, 10.583, 8.811], ["Al", 0.36, 0.25, 9.002], ["Al", 5.329, 0.475, 9.211], ["Cu", 2.789, 6.329, 9.27], ["Cu", 7.638, 6.183, 9.318], ["Al", 3.969, 8.528, 9.639], ["Al", 8.882, 8.451, 9.649], ["Cu", 6.443, 8.216, 9.988], ["Al", 10.095, 5.908, 10.065], ["Cu", 11.322, 8.232, 10.103], ["Al", 10.147, 2.855, 10.171], ["Al", 5.242, 5.958, 10.328], ["Al", 5.27, 2.997, 10.338], ["Al", 2.72, 4.186, 10.719], ["Al", 7.656, 4.145, 10.765], ["Cu", 5.299, 10.193, 10.884], ["Al", 2.717, 1.151, 10.922], ["Cu", 10.179, 10.196, 10.933], ["Al", 7.598, 1.119, 11.059], ["Cu", 0.276, 0.823, 11.622], ["Al", 7.693, 9.892, 11.638], ["Al", 12.586, 9.923, 11.659], ["Cu", 5.148, 0.822, 11.703], ["Al", 7.696, 6.801, 11.813], ["Al", 2.823, 6.836, 11.822], ["Al", 5.216, 8.081, 12.325], ["Al", 10.058, 8.074, 12.348], ["Cu", 3.934, 2.743, 12.475], ["Cu", 8.878, 2.767, 12.486], ["Al", 10.091, 4.984, 12.559], ["Al", 5.206, 4.924, 12.719], ["Al", 1.508, 2.456, 13.175], ["Al", 6.413, 2.467, 13.203], ["Cu", 2.744, 4.694, 13.241], ["Cu", 7.667, 4.697, 13.28], ["Al", 5.315, 10.707, 13.399], ["Al", 10.221, 10.72, 13.428], ["Al", 8.786, 0.664, 13.902], ["Al", 3.874, 0.641, 13.904], ["Cu", 11.339, 6.65, 14.022], ["Cu", 6.462, 6.652, 14.049], ["Al", 12.589, 8.87, 14.112], ["Al", 7.701, 8.868, 14.118], ["Al", 8.902, 6.369, 14.745], ["Al", 4.001, 6.364, 14.758], ["Cu", 5.26, 8.588, 14.825], ["Cu", 10.145, 8.595, 14.83], ["Al", 4.01, 3.293, 14.969], ["Al", 8.911, 3.286, 14.982]], "upper_crystal": {"fills_the_heights_above_A": 15.222, "vectors_A": [[-4.8846, 0.0, 0.0], [1.0856, -11.289, 0.0], [-2.3837, 3.8727, 1.57]], "atoms_A": [["Cu", 11.327, 6.651, 14.045], ["Cu", 10.138, 8.59, 14.828], ["Al", 8.905, 3.298, 14.972], ["Al", 10.059, 8.071, 12.331], ["Al", 10.078, 5.005, 12.547], ["Al", 8.886, 6.364, 14.757]]}}, "run_times": ["search for the boundary's low forms, on the learned potentials NEP89, PET-MAD-XS and PET-MAD, 5 runs: 5,632 to 5,675 s each on 32 vCPUs (AMD EPYC).", "anneals by molecular dynamics, and relaxations with a learned potential, and not DFT (234 atoms): 298 s on one shared H100.", "r²SCAN relaxation of a form of the boundary, in our DFT code, 15 runs (234 atoms): 10 to 13 s each on one H100.", "r²SCAN relaxation of the guest in the perfect crystal, in our DFT code (144 atoms): 93 s on 16 vCPUs (AMD EPYC).", "r²SCAN single point of the perfect supercell, in our DFT code, 2 runs (144 atoms): 25 to 627 s each on 16 vCPUs (AMD EPYC).", "r²SCAN single point of the guest in the perfect crystal, in our DFT code (144 atoms): 44 s on one H200.", "PBEsol relaxation of the bulk, in our DFT code (6 atoms): 36 s on 16 vCPUs (AMD EPYC).", "PBEsol single point of the guest in the perfect crystal, in our DFT code (144 atoms): 34 s on one H200.", "PBEsol single point of the perfect supercell, in our DFT code (144 atoms): 358 s on 16 vCPUs (AMD EPYC).", "RPBE relaxation of the bulk, in our DFT code (6 atoms): 35 s on 16 vCPUs (AMD EPYC).", "RPBE single point of the guest in the perfect crystal, in our DFT code (144 atoms): 34 s on one H200.", "RPBE single point of the perfect supercell, in our DFT code (144 atoms): 359 s on 16 vCPUs (AMD EPYC).", "r²SCAN single point of the bicrystal with its guests, in our DFT code (234 atoms): 44 s on one H100.", "r²SCAN single points of the grains' perfect crystals, in our DFT code (6 atoms): 16 s on one H200.", "PBEsol single point of the bicrystal with its guests, in our DFT code (234 atoms): 23 s on one H100.", "PBEsol single points of the grains' perfect crystals, in our DFT code (6 atoms): 18 s on one H200.", "RPBE single point of the bicrystal with its guests, in our DFT code (234 atoms): 23 s on one H100.", "RPBE single points of the grains' perfect crystals, in our DFT code (6 atoms): 18 s on one H200.", "r²SCAN single point of the bicrystal, in our DFT code (234 atoms): 37 s on one H200.", "PBEsol single point of the bicrystal, in our DFT code (234 atoms): 23 s on one H200.", "RPBE single point of the bicrystal, in our DFT code (234 atoms): 26 s on one H200.", "r²SCAN transmission in our DFT code, 2 runs (345 atoms): 112 to 114 s each on one H100.", "PBEsol transmission in our DFT code, 2 runs (345 atoms): 85 to 93 s each on one H100.", "LAK transmission in our DFT code, 2 runs (345 atoms): 161 s each on one H100."]}